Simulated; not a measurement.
{"formula": "AgPb2NpS5", "space_group": "Cmc2_1", "property": "Bader charges", "method": {"name": "r²SCAN+rVV10, with Bader's analysis of the density", "program": "our DFT code", "known_error": "In our tests on over 100 crystals, our DFT code's and VASP's mean charges of an element differed by 0.01 e in the median, and by about 0.3 e at most, in perchlorates, where our DFT code's match a calculation with all the electrons."}, "notes": ["Sites are numbered by element in the order of the structure's list, and are given only where an element's atoms differ by 0.05 e or more.", "A Bader charge is not an oxidation state: in a salt it's usually smaller, and in an alloy it also counts how the atoms share the space.", "Our own script averages the atoms' charges, and gives any maximum of the density on a bond between two like atoms of a non-metal or metalloid to those atoms.", "The values leave out spin–orbit coupling.", "The remaining notes are on the crystal's structure and ground state.", "A partly filled 5f shell has several states in r²SCAN, and a calculation can end in one that is up to 0.1 eV per atom above the lowest, with another gap and another ranking of the magnetic orders.", "The ground state's moments on neptunium are the spins alone, without the orbital moments that spin–orbit coupling brings. The real moments on neptunium, and their order, may be quite different, or they may vanish.", "r²SCAN puts the filled 5f levels of neptunium too high and the empty ones too low, so the real gap may be much wider than r²SCAN's.", "r²SCAN+rVV10 can choose the wrong magnetic order, or give one to a crystal that really has none."], "caution": "The crystal's structure or ground state is in some doubt; see the notes after the results.", "structure": {"cell": {"a": 4.014, "b": 17.003, "c": 12.759}, "sites": [["Ag", "4a", 0, 0.0649, 0], ["Pb", "4a", 0, 0.3871, 0.1466], ["Pb", "4a", 0, 0.4019, 0.7842], ["Np", "4a", 0, 0.2854, 0.4201], ["S", "4a", 0, -0.001, 0.1713], ["S", "4a", 0, 0.1336, 0.441], ["S", "4a", 0, 0.2094, 0.0556], ["S", "4a", 0, 0.2275, 0.7815], ["S", "4a", 0, 0.4328, 0.3814]], "relaxed_in": "r²SCAN+rVV10", "starting_structure": "a calculated one from the Alexandria database"}, "values": {"mean_charges_e": {"Ag": 0.4, "Pb": 1.11, "Np": 1.99, "S": -0.92}, "charges_of_unlike_sites_e": {"S1": -0.94, "S2": -0.95, "S3": -0.93, "S4": -0.99, "S5": -0.82}, "mean_basin_volumes_Å3": {"Ag": 20.0, "Pb": 24.6, "Np": 18.1, "S": 26.1}}, "ground_state": {"method": "r²SCAN+rVV10", "program": "our DFT code", "energy_above_hull_meV_per_atom": 70, "magnetic_order": "ferromagnetic", "kind_of_order_is_decided_in_this_method": false}, "notes_on_the_results": {"notes": ["The remaining notes are on the crystal's structure and ground state.", "The magnetic order is undecided, since the lowest states are too close to rank with confidence.", "The gap depends on the order: in r²SCAN+rVV10 and on the same k-points, another state, with opposed spins and no net moment, has a gap that is 0.07 eV wider."]}, "run_times": {"this_property": ["Our DFT code, r²SCAN+rVV10 single point with Bader charges (18 atoms, 120 k-points, spin-polarised): 4.1 min on 16 vCPUs (Intel Xeon)."]}}